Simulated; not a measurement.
{"formula": "HfVW", "space_group": "Imma", "property": "plasma frequency and Fermi velocity", "method": {"name": "r²SCAN", "program": "The DFT code and BoltzTraP2 26.3.1", "known_error": "In our tests on 28 metals, its plasma frequencies missed the measured ones by 13% in the median and were mostly too high, most of all in the magnets Fe and FeSn, at 1.7 and 2.6 times the measured."}, "notes": ["BoltzTraP2 interpolated the bands from 795 irreducible k-points. The sums over the Fermi surface are at 300 K, without spin–orbit coupling. The plasma frequency is Drude's, unscreened. All electrons are taken to have one mean free path λ, which isn't calculated. Correlations that make electrons heavier are left out."], "values": {"plasma_frequency_eV": 4.01, "rms_fermi_velocity_1e5_m_per_s": 2.77, "resistivity_times_mean_free_path_1e-16_ohm_m2": 9.59, "lowest_plasma_frequency_eV": 3.53, "highest_plasma_frequency_eV": 4.82, "resistivity_times_mean_free_path_along_best_axis_1e-16_ohm_m2": 7.22, "resistivity_times_mean_free_path_along_worst_axis_1e-16_ohm_m2": 11.5}, "structure": {"cell": {"a": 5.261, "b": 5.273, "c": 7.393}, "sites": [["Hf", "4e", 0, 0.25, 0.6252], ["V", "4a", 0, 0, 0], ["W", "4c", 0.25, 0.25, 0.25]], "relaxed_in": "r²SCAN", "starting_structure": "a calculated one, made by putting other elements into a structure from the Materials Project or the Crystallography Open Database and relaxing it with the learned potential PET-OMat"}, "ground_state": {"method": "r²SCAN", "program": "dft", "energy_above_hull_meV_per_atom": 1, "magnetic_order": "none"}, "notes_on_the_results": {"notes": ["The plasma frequency is 4.82 eV along a, 3.53 along b and 3.53 along c, with a root mean square of 4.01. On their own k-mesh, these sums have 1.37 states per eV and atom at the Fermi level.", "The resistivity times λ is 7.22 × 10⁻¹⁶ Ω m² along a, 11.5 along c and 11.5 along b, with a harmonic mean of 9.59."]}, "run_times": {"this_property": ["r²SCAN single point with band energies, 2 runs (6 atoms, 432 k-points): 16 s (bands at 125 k-points) and 19 s (bands at 308 k-points) on 4 vCPUs (AMD EPYC).", "r²SCAN single point with band energies, 3 runs (6 atoms, 432 k-points): from 10 s to 12 s (both of those: bands at 320 k-points) on 16 vCPUs (AMD EPYC), summing to 33 s.", "BoltzTraP2, band interpolation and Boltzmann transport, 3 runs (6 atoms): from 6 s (7 bands, 125 irreducible k-points) to 9 s (8 bands, 795 irreducible k-points) on 4 vCPUs (AMD EPYC), summing to 22 s.", "Together these used 13 vCPU-minutes."]}}